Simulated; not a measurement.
{"formula": "InPuCl4", "space_group": "C2/c", "property": "relaxed structure and formation energy", "method": {"name": "r²SCAN+rVV10", "program": "dft", "known_error": "On compounds of Pa to Cm in our tests, with or without rVV10, it missed over 50 measured formation enthalpies by 0.07 to 0.08 eV per atom and 147 volumes by 2.2% on average."}, "notes": ["A learned potential took the relaxation's first steps, and DFT finished it. No distortion of lower symmetry was looked for, except any that an order of spins or orbitals brings, so the crystal may be unstable against one.", "The values with spin–orbit coupling rest on a further run, with no atom moved and the spins started along c. All the others leave it out. With Pa to Cm we haven't tested the coupling's effect on the formation energy against measurement, and it can differ much between functionals and between programs.", "The hull is built from a list of measured and predicted phases of these elements, in the same method. Most of those were relaxed by a learned potential and then loosely by DFT, which in a few left the potential's cell as it was.", "In our tests the cohesive energies of Th to Cm missed by up to 1 eV per atom.", "The density takes Pu's mass number as 244.", "A label such as Cl1 counts that element's sites, in the structure's order.", "The formation energy is relative to fcc In, distorted δ-Pu (not its usual form, antiferromagnetic in r²SCAN+rVV10, unlike the real metal) and Cl₂ molecules.", "Our list of phases has no other structure of this formula, so none was compared.", "A partly filled 5f shell has several states in r²SCAN, and a calculation can end in one that is up to 0.1 eV per atom above the lowest, with another gap and another ranking of the magnetic orders.", "The moments on plutonium are the spins alone, without the orbital moment, which opposes the spin and is usually as large or larger. The real moments on plutonium, and their order, may be quite different, or they may vanish. With five 5f electrons plutonium's real moment is about 1 μB at most, and with six it is zero, so a larger spin here doesn't mean a larger real moment.", "Plutonium has no stable isotope, so this crystal is radioactive.", "With spin–orbit coupling a gap in r²SCAN+rVV10 is usually too narrow, so it needn't be nearer the real one than the gap without.", "r²SCAN+rVV10 can choose the wrong magnetic order, or give one to a crystal that really has none."], "caution": "Some of these results are doubtful; see the notes after them.", "structure": {"cell": {"a": 16.314, "b": 6.6, "c": 7.145, "beta": 108.56}, "sites": [["In", "4e", 0, 0.259, 0.25], ["Pu", "4c", 0.25, 0.25, 0], ["Cl", "8f", 0.0956, 0.0926, 0.9722], ["Cl", "8f", 0.1845, 0.4103, 0.6299]], "relaxed_in": "r²SCAN+rVV10", "before_relaxation": {"source": "a calculated one from the Alexandria database", "space_group": "C2/c", "cell": {"a": 16.663, "b": 6.803, "c": 7.429, "beta": 106.33}, "sites": [["In", "4e", 0, 0.2338, 0.25], ["Pu", "4c", 0.25, 0.25, 0], ["Cl", "8f", 0.0977, 0.0986, 0.965], ["Cl", "8f", 0.1931, 0.4327, 0.6579]]}}, "values": {"formation_energy_eV_per_atom": -1.956, "energy_above_hull_meV_per_atom": 61, "cohesive_energy_eV_per_atom": 3.89, "band_gap_eV": 0.94, "gap_is_direct": true, "least_direct_gap_eV": 0.94, "density_g_per_cm3": 4.56, "volume_Å3_per_atom": 30.39, "magnetic_order": "ferromagnetic", "kind_of_order_is_decided_in_this_method": false, "net_moment_μB_per_formula_unit": 5.0, "formation_energy_with_spin_orbit_eV_per_atom": -1.935, "band_gap_with_spin_orbit_eV": 0.73, "dimensions_of_bonding": 3, "is_polar": false, "nearest_neighbours_Å": {"Pu–Cl": 2.67, "In–Cl": 2.96}, "neighbours": {"In": "6 Cl (2 at 2.96, 2 at 3.09 and 2 at 3.50 Å) [2 more Cl at 4.03 Å]", "Pu": "6 Cl (2 at 2.67, 2 at 2.73 and 2 at 2.77 Å) [PuCl₆ octahedron, angles 83 to 97°]", "Cl1": "1 Pu at 2.67 Å and 2 In at 2.96 and 3.09 Å", "Cl2": "2 Pu at 2.73 and 2.77 Å (124° apart) and 1 In at 3.50 Å"}, "lowest_mixture_of_other_formulas": [{"formula": "In2PuCl5", "space_group": "Pnma", "share_of_atoms": 0.667, "formation_energy_eV_per_atom": -1.768, "structure_is_from": "Alexandria"}, {"formula": "PuCl3", "space_group": "P6_3/m", "share_of_atoms": 0.333, "formation_energy_eV_per_atom": -2.514, "structure_is_from": "the Materials Project"}], "energy_above_that_mixture_meV_per_atom": 61}, "notes_on_the_results": {"notes": ["Through its 6 Cl, In shares edges with 2 In, and corners with 8 Pu. Through its 6 Cl, Pu shares corners with 8 In and 4 Pu (Pu–Cl–Pu 124°).", "The magnetic order is undecided, since the lowest states are too close to rank with confidence.", "The band gap is direct, at Γ. Both edges of the gap belong to the majority spin. The valence bands are as high at the zone-boundary point k = (1, 0, 0), to within 0.01 eV. r²SCAN puts the filled 5f levels of plutonium too high and the empty ones too low, so the real gap may be much wider than r²SCAN's, as it was by 1.5 to 2 eV in our tests of three dioxides. Here k is in the reciprocal axes of the conventional cell."]}, "run_times": {"relaxation_and_ground_state": ["The learned potential PET-OMat, first guess at the structure, which DFT may not use (12 atoms): 16 s on 4 vCPUs (Intel Xeon).", "r²SCAN+rVV10 single point (12 atoms, 30 k-points, spin-polarised): 3.7 min on 4 vCPUs (Intel Xeon).", "r²SCAN+rVV10 single point, 13 runs (spin-polarised): from 24 s (12 atoms, 60 k-points, light settings) to 6.3 min (48 atoms, 16 k-points, light settings) on 16 vCPUs, summing to 19 min.", "r²SCAN+rVV10 single point (24 atoms, 72 k-points, spin-polarised): 24 min on 32 vCPUs (Intel Xeon).", "r²SCAN+rVV10 relaxation, 8 runs (spin-polarised): from 1.8 min (24 atoms, 64 k-points, 2 steps) to 14 min (48 atoms, 32 k-points, 2 steps) on 16 vCPUs, summing to 44 min.", "r²SCAN+rVV10 relaxation, 2 runs (24 atoms, spin-polarised): 75 min (72 k-points, 6 steps) and 88 min (64 k-points, 8 steps) on 32 vCPUs (Intel Xeon).", "r²SCAN+rVV10 relaxation, with its SCF unconverged (24 atoms, 64 k-points, spin-polarised): 7.7 min on 16 vCPUs (AMD EPYC).", "r²SCAN+rVV10 single point with band energies, 3 runs (12 atoms, spin-polarised): from 40 s (36 k-points, bands at 14 k-points) to 2.1 min (128 k-points, bands at 134 k-points) on 16 vCPUs (AMD EPYC), summing to 3.9 min.", "r²SCAN+rVV10+SOC single point with band energies, 2 runs (12 atoms, 36 k-points): 12 min (bands at 14 k-points) and 16 min (with a search for the band edges over many further k-points) on 16 vCPUs (Intel Xeon).", "Together these used 127 vCPU-hours."]}}